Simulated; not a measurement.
{"formula": "Sr3Pt7Au2", "space_group": "R-3m", "property": "relaxed structure and formation energy", "method": {"name": "r²SCAN", "program": "our DFT code", "known_error": "On alloys and other crystals with few anions or none in our tests, it missed measured formation enthalpies by 0.05 eV per atom and volumes by 1.5% on average. Its competing phases and elements may have used any of our builds. Put on one zero, their energies agreed within 0.13 meV per atom in nine of ten, but about one magnetic run in fifty ended in another state."}, "notes": ["A learned potential took the relaxation's first steps, and DFT finished it. No distortion of lower symmetry was looked for, except any that an order of spins or orbitals brings, so the crystal may be unstable against one.", "The values with spin–orbit coupling rest on a further run, with no atom moved. All the others leave it out. In our tests on six compounds, our DFT code and VASP differed by 0.01 eV per atom on average in the coupling's effect on the formation energy.", "The hull is built from a list of measured and predicted phases of these elements, in the same method. Most of those were relaxed by a learned potential and then loosely by DFT, which in a few left the potential's cell as it was.", "In our tests the cohesive energies of 22 transition metals missed by 0.4 eV per atom on average, and a compound carries its elements' errors in proportion.", "The states at the Fermi level are averaged over about 0.1 eV.", "A label such as Sr1 counts that element's sites, in the structure's order.", "The formation energy is relative to fcc Sr (ferromagnetic in r²SCAN, unlike the real metal; the moments lower that metal by about 8 meV per Sr atom), fcc Pt and fcc Au.", "Our list of phases has no other structure of this formula, so none was compared."], "structure": {"cell": {"a": 5.515, "c": 27.004}, "sites": [["Sr", "3a", 0, 0, 0], ["Sr", "6c", 0, 0, 0.1412], ["Pt", "3b", 0, 0, 0.5], ["Pt", "18h", 0.1658, 0.8342, 0.2486], ["Au", "6c", 0, 0, 0.3327]], "relaxed_in": "r²SCAN", "before_relaxation": {"source": "a calculated one from the Alexandria database", "space_group": "R-3m", "cell": {"a": 5.571, "c": 27.146}, "sites": [["Sr", "3a", 0, 0, 0], ["Sr", "6c", 0, 0, 0.141], ["Pt", "3b", 0, 0, 0.5], ["Pt", "18h", 0.1656, 0.8344, 0.2482], ["Au", "6c", 0, 0, 0.3328]]}}, "values": {"formation_energy_eV_per_atom": -0.773, "energy_above_hull_meV_per_atom": 0, "cohesive_energy_eV_per_atom": 5.11, "band_gap_eV": 0.0, "states_at_fermi_level_per_eV_per_atom": 0.56, "unenhanced_sommerfeld_coefficient_mJ_per_K2_per_mol_of_atoms": 1.33, "density_g_per_cm3": 14.16, "volume_Å3_per_atom": 19.76, "magnetic_order": "none", "formation_energy_with_spin_orbit_eV_per_atom": -0.746, "band_gap_with_spin_orbit_eV": 0.0, "states_at_fermi_level_with_spin_orbit_per_eV_per_atom": 0.59, "dimensions_of_bonding": 3, "is_polar": false, "nearest_neighbours_Å": {"Pt–Pt": 2.73, "Pt–Au": 2.77, "Sr–Pt": 3.15, "Sr–Au": 3.18}, "neighbours": {"Sr1": "6 Au at 3.18 Å, 12 Pt at 3.58 Å and 2 Sr at 3.81 Å", "Sr2": "12 Pt (6 at 3.15, 3 at 3.26 and 3 at 3.31 Å) and 4 Sr (3 at 3.47 and 1 at 3.81 Å)", "Pt1": "6 Pt at 2.73 Å and 6 Sr at 3.26 Å [icosahedron]", "Pt2": "5 Pt (1 at 2.73, 2 at 2.74 and 2 at 2.77 Å), 2 Au at 2.77 and 2.81 Å and 5 Sr (2 at 3.15, 1 at 3.31 and 2 at 3.58 Å) [icosahedron]", "Au": "6 Pt (3 at 2.77 and 3 at 2.81 Å), 3 Sr at 3.18 Å and 3 Au at 3.18 Å"}, "lowest_mixture_of_other_formulas": [{"formula": "SrPt2", "space_group": "Fd-3m", "share_of_atoms": 0.4, "formation_energy_eV_per_atom": -0.946, "structure_is_from": "the Materials Project"}, {"formula": "Sr2Pt5Au5", "space_group": "Pmmm", "share_of_atoms": 0.4, "formation_energy_eV_per_atom": -0.56, "structure_is_from": "Alexandria"}, {"formula": "SrPt3", "space_group": "R-3m", "share_of_atoms": 0.2, "formation_energy_eV_per_atom": -0.782, "structure_is_from": "OQMD"}], "energy_above_that_mixture_meV_per_atom": -14}, "notes_on_the_results": {"notes": ["The relaxed crystal is itself among the listed phases, one from Alexandria.", "No lower state came from starting with parallel spins."]}, "run_times": {"relaxation_and_ground_state": ["The learned potential PET-MAD, first guess at the structure, which DFT may not use (12 atoms): 17 s on 4 vCPUs (AMD EPYC).", "Our DFT code, r²SCAN single point, 5 runs (12 atoms): from 10 s (49 k-points, spin-polarised) to 25 s (392 k-points) on 4 vCPUs, summing to 88 s.", "Our DFT code, r²SCAN relaxation (12 atoms, 196 k-points, 4 steps): 28 s on 16 vCPUs (Intel Xeon).", "Our DFT code, r²SCAN single point with band energies (12 atoms, 196 k-points, bands at 98 k-points): 14 s on 16 vCPUs (AMD EPYC).", "Our DFT code, r²SCAN single point with density of states (12 atoms, 108 k-points, 864-point k-mesh for the density of states): 11 s on 16 vCPUs (AMD EPYC).", "Our DFT code, r²SCAN+SOC single point with density of states (12 atoms, 108 k-points, 864-point k-mesh for the density of states): 24 s on 16 vCPUs (AMD EPYC).", "Together these used 28 vCPU-minutes."]}}